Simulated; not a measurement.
{"material": "Pnma Ru₄Si₃(001) on Pm-3m TbHg(100)", "family": "joints between two conductors", "design": {"substrate": "TbHg", "film": "Ru4Si3", "fit": 1}, "method": "One abrupt interface between two stoichiometric slabs in vacuum, at 0 K, with the film strained to the substrate. Indices are on the axes of each space group's standard setting. Each crystal was relaxed beforehand in r²SCAN+rVV10 in VASP. The learned potential PET-MAD ranked its faces and endings, and with D3 chose the arrangement, and but for magnetic metals and some other magnets set the film's thinning and inner displacements and each slab's far face, which DFT holds as they are. r²SCAN+rVV10 in our DFT code (PAW, 480 eV, dipole correction) relaxed up to 6 Å on each side of the interface, and the same atoms of each slab alone, for up to three pairs of endings. The values are those of the pair with the highest work of separation less the cost of its two cuts, which is the potential's less what the bare slabs gain in DFT.", "check_against_measurements": {"summary": "The works were compared with published values for 30 pairs. The 6 pairs of solid elements, whose values rest on estimated surface energies, were 0.27 J/m² off (root mean square), but the 24 of a metal on a carbide, nitride or boride, mostly measured as liquid drops and then raised by 28% (the median by which the solid metals' calculated surface energies exceed their liquids' measured surface tensions), were 1.3 J/m² too high on average, and their differences hardly beat predicting none (1.15 against 1.26 J/m²). The work functions of 41 faces, nearly all of elements, were 0.31 eV off, and 0.11 eV too low on average. Works between other compounds, and the distance, are unchecked. About a fifth of the library was added after this comparison: most of its magnets, ordered alloys and semimetals, every crystal of over 24 atoms, and those with Pr, Nd or a noble gas.", "properties": {"work of separation": {"bar": "missed, with an error in a change of 1.18 J/m², against a bar of 0.45 and 1.44 for predicting no change", "least_change_taken_as_resolved": "1.45 J/m²"}, "contact potential": {"bar": "missed, with an error in a change of 0.41 eV, against a bar of 0.30 and 0.82 for predicting no change", "least_change_taken_as_resolved": "0.45 eV"}}}, "known_limit": "Where our DFT code holds a lanthanide's 4f shell in the core, it uses pslibrary's PAW files with an added f projector. That projector was set by agreement with VASP, so a repeat in VASP isn't wholly independent.", "warnings": ["The 4f electrons of Tb are held in the core, as for a trivalent atom, by pslibrary's PAW files with an added f projector that was set by agreement with VASP.", "Only those faces of Ru₄Si₃ that have small cells were tried, so it may have one of lower energy.", "Nothing tests how far the two crystals would react in time, or whether this interface could be grown. Other faces, endings or oxygen contents can give very different values."], "substrate": {"formula": "TbHg", "space_group": "Pm-3m", "lattice_lengths_A": [3.695, 3.695, 3.695], "face": "(100)", "cells_in_the_ending": 1, "outer_planes_before_relaxing": "Tb, Hg at 1.8 Å", "on_the_relaxed_bare_face": "each element's outermost atom lies at a depth of 0.0 Å for Tb and 1.6 Å for Hg", "bare_work_function_eV": 3.34}, "film": {"formula": "Ru4Si3", "space_group": "Pnma", "lattice_lengths_A": [5.172, 4.007, 17.111], "face": "(001)", "cells_in_the_ending": 1, "outer_planes_before_relaxing": "RuSi, RuSi at 1.1 Å, RuSi at 2.4 Å", "on_the_relaxed_bare_face": "each element's outermost atom lies at a depth of 0.0 Å for Si and 0.1 Å for Ru", "note": "The lattice lengths are the unstrained crystal's, and the bare levels the strained film's.", "bare_work_function_eV": 4.65}, "fit": "4 cells of Ru₄Si₃(001) on 6 of TbHg(100), with [100] along [011], in 81.9 Å² and 160 atoms; the film is strained by +1.0% and −2.2% in the plane and +0.9% along its normal", "values": {"work_of_separation_J_per_m2": 3.46, "shortest_distance_across_A": 2.63, "contact_potential_eV": 1.31}, "standard_errors": {"work_of_separation_J_per_m2": 0.03, "contact_potential_eV": 0.04, "shortest_distance_across_A": 0.07}, "definitions": {"work_of_separation_J_per_m2": "The energy to part the interface into two relaxed slabs, with the film still strained.", "shortest_distance_across_A": "The shortest distance between an atom of the substrate and one of the film.", "contact_potential_eV": "The film's work function less the substrate's, on the bare faces that join.", "standard_errors": "Rough allowances for tied endings, a field in a slab, charge in r²SCAN's bands or a semimetal's gap on the k-mesh. They aren't statistical, and leave out the method's own error."}, "search": ["the learned potential PET-MAD, with D3's dispersion, relaxed 48 placings of 6 pairs of endings, and has a work of separation of 3.51 J/m² for this one", "TbHg ends, before relaxing and in one cell of its face, in Tb, Hg at 1.8 Å", "Ru₄Si₃ ends, before relaxing and in one cell of its face, in RuSi, RuSi at 1.1 Å, RuSi at 2.4 Å", "the potential has no spin, and was given Y in place of Tb"], "other_endings": ["in the same DFT with Ru₄Si₃ ending in RuSi, Ru at 1.0 Å, Si at 1.5 Å, Ru at 2.3 Å, which ranks 0.05 J/m² behind: contact potential +1.23 eV and work of separation 3.41 J/m², with a bare work function of 4.57 eV for Ru₄Si₃ and Ru–Tb nearest across (its joined cell's furthest atom, of Tb, moved 0.56 Å)", "in the same DFT with Ru₄Si₃ ending in RuSi, RuSi at 1.3 Å, RuSi at 2.4 Å, which ranks 0.14 J/m² behind: contact potential +1.28 eV and work of separation 3.39 J/m², with a bare work function of 4.62 eV for Ru₄Si₃ and Ru–Tb nearest across (its joined cell's furthest atom, of Tb, moved 0.49 Å)", "another pair of endings ties with the first, in this ranking or in the potential's alone, so its values could have come first"], "bonding": "shortest distance across 2.63 Å (Ru–Tb, the film's atom first); contacts within 1.17 times their covalent radii and 0.7 Å of both atoms' shortest: Ru–Tb 12.2 per nm² at 2.63–3.06 Å, Si–Tb 17.1 per nm² at 2.76–3.36 Å", "structure": {"cell_A": [[3.695, 3.695, 0.0], [-11.084, 11.084, 0.0], [0.0, 0.0, 44.8]], "symbols": "Hg Tb Hg Tb Hg Tb Hg Tb Hg Tb Hg Tb Hg Tb Hg Tb Hg Tb Hg Tb Hg Tb Hg Tb Hg Tb Hg Tb Hg Tb Hg Tb Hg Tb Hg Tb Hg Tb Hg Tb Hg Tb Hg Tb Hg Tb Hg Tb Si Ru Ru Si Ru Ru Si Ru Ru Si Si Ru Ru Si Si Ru Ru Si Ru Ru Si Ru Ru Si Si Ru Ru Si Si Ru Ru Si Ru Ru Si Ru Ru Si Si Ru Ru Si Si Ru Ru Si Ru Ru Si Ru Ru Si Si Ru Ru Si Si Ru Ru Si Ru Ru Si Ru Ru Si Si Ru Ru Si Si Ru Ru Si Ru Ru Si Ru Ru Si Si Ru Ru Si Si Ru Ru Si Ru Ru Si Ru Ru Si Si Ru Ru Si Si Ru Ru Si Ru Ru Si Ru Ru Si Si Ru Ru Si", "substrate_atoms": 48, "positions_from_the_learned_potential_A": [[-5.54, 9.23, 7.03], [-3.7, 11.08, 8.68], [-5.54, 9.24, 10.56], [-7.39, 7.39, 12.41], [-5.54, 9.24, 14.25], [-7.38, 7.39, 16.16], [-5.39, 9.14, 18.04], [-7.55, 7.6, 20.09], [-5.54, 12.92, 7.03], [-7.39, 11.08, 8.68], [-9.23, 9.24, 10.56], [-7.39, 11.08, 12.41], [-9.24, 9.24, 14.25], [-7.41, 11.06, 15.97], [-5.59, 12.87, 17.75], [-7.48, 10.98, 19.35], [-1.85, 5.53, 7.03], [-0.0, 7.38, 8.68], [-1.85, 5.55, 10.56], [-3.69, 3.69, 12.41], [-1.85, 5.54, 14.25], [-3.68, 3.7, 16.03], [-1.83, 5.56, 17.76], [-3.66, 3.72, 19.51], [-1.85, 9.23, 7.03], [-3.7, 7.38, 8.68], [-5.54, 5.55, 10.56], [-3.69, 7.39, 12.41], [-1.85, 9.24, 14.25], [-3.69, 7.39, 16.12], [-5.63, 5.63, 18.03], [-3.52, 7.2, 19.95], [-9.24, 12.92, 7.03], [-7.39, 14.77, 8.68], [1.85, 1.85, 10.56], [0.0, 0.0, 12.41], [-9.24, 12.93, 14.25], [0.01, 0.01, 16.16], [1.77, 1.99, 18.05], [-10.85, 10.89, 20.11], [1.85, 5.53, 7.03], [-0.0, 3.69, 8.68], [-1.85, 1.85, 10.56], [0.0, 3.69, 12.41], [1.85, 5.54, 14.25], [0.01, 3.69, 16.12], [1.94, 5.43, 18.05], [-0.2, 3.87, 19.95], [-7.7, 8.0, 37.77], [-5.96, 9.74, 37.64], [-5.98, 12.49, 36.84], [-7.67, 10.79, 36.34], [-7.16, 8.54, 35.49], [-5.31, 10.39, 35.07], [-5.82, 12.65, 34.37], [-7.83, 10.64, 33.83], [-7.76, 7.94, 32.87], [-5.86, 9.84, 32.79], [-8.55, 9.91, 31.6], [-6.61, 11.86, 31.5], [-6.52, 9.18, 30.52], [-4.57, 11.13, 30.42], [-7.27, 11.21, 29.23], [-9.06, 9.41, 29.15], [-5.29, 10.41, 28.19], [-7.29, 8.41, 27.69], [-7.82, 10.65, 26.92], [-5.98, 12.49, 26.45], [-5.44, 10.29, 25.65], [-7.12, 8.58, 25.22], [-7.24, 11.23, 24.2], [-9.07, 9.41, 24.19], [-6.43, 9.22, 22.83], [-4.64, 11.06, 22.98], [-8.43, 10.04, 21.8], [-6.62, 11.85, 21.91], [-10.47, 10.77, 37.77], [-8.73, 12.52, 37.64], [2.34, 4.18, 36.84], [0.64, 2.48, 36.34], [-9.93, 11.31, 35.49], [-8.08, 13.16, 35.07], [2.5, 4.34, 34.37], [0.48, 2.33, 33.83], [-10.53, 10.71, 32.87], [-8.64, 12.61, 32.79], [-0.24, 1.6, 31.6], [1.7, 3.55, 31.5], [-9.29, 11.95, 30.52], [-7.35, 13.9, 30.42], [1.05, 2.89, 29.23], [-0.75, 1.1, 29.15], [-8.06, 13.18, 28.19], [-10.06, 11.18, 27.69], [0.49, 2.34, 26.92], [2.34, 4.17, 26.48], [-8.19, 13.03, 25.65], [-9.9, 11.36, 25.21], [1.1, 2.92, 24.28], [-0.83, 1.03, 24.23], [-9.25, 12.05, 22.84], [-7.41, 13.83, 22.97], [-0.26, 1.81, 21.95], [1.65, 3.47, 22.0], [-2.16, 2.46, 37.77], [-0.41, 4.2, 37.64], [-0.44, 6.95, 36.84], [-2.13, 5.25, 36.34], [-1.62, 3.0, 35.49], [0.23, 4.84, 35.07], [-0.27, 7.11, 34.37], [-2.29, 5.1, 33.83], [-2.22, 2.4, 32.87], [-0.32, 4.29, 32.79], [-3.01, 4.37, 31.6], [-1.07, 6.32, 31.5], [-0.97, 3.64, 30.52], [0.97, 5.59, 30.42], [-1.72, 5.66, 29.23], [-3.52, 3.87, 29.15], [0.25, 4.87, 28.19], [-1.75, 2.87, 27.69], [-2.28, 5.11, 26.92], [-0.43, 6.95, 26.5], [0.13, 4.73, 25.67], [-1.58, 3.03, 25.22], [-1.67, 5.72, 24.33], [-3.58, 3.81, 24.24], [-0.9, 3.82, 22.97], [0.83, 5.5, 22.95], [-2.94, 4.5, 21.96], [-1.19, 6.21, 21.85], [-4.93, 5.23, 37.77], [-3.18, 6.97, 37.64], [-3.21, 9.72, 36.84], [-4.9, 8.02, 36.34], [-4.39, 5.77, 35.49], [-2.54, 7.62, 35.07], [-3.05, 9.88, 34.37], [-5.06, 7.87, 33.83], [-4.99, 5.17, 32.87], [-3.09, 7.06, 32.79], [-5.78, 7.14, 31.6], [-3.84, 9.09, 31.5], [-3.75, 6.41, 30.52], [-1.8, 8.36, 30.42], [-4.5, 8.44, 29.23], [-6.29, 6.64, 29.15], [-2.52, 7.64, 28.19], [-4.52, 5.64, 27.69], [-5.05, 7.88, 26.92], [-3.22, 9.73, 26.48], [-2.65, 7.53, 25.66], [-4.36, 5.81, 25.23], [-4.48, 8.48, 24.28], [-6.36, 6.57, 24.23], [-3.57, 6.52, 23.01], [-1.89, 8.23, 22.98], [-5.57, 7.12, 21.94], [-3.92, 9.04, 21.99]], "relaxed_positions_A": [[-5.54, 9.23, 7.03], [-3.7, 11.08, 8.68], [-5.54, 9.24, 10.56], [-7.39, 7.39, 12.41], [-5.54, 9.24, 14.25], [-7.37, 7.39, 16.14], [-5.41, 9.13, 18.0], [-7.54, 7.66, 20.1], [-5.54, 12.92, 7.03], [-7.39, 11.08, 8.68], [-9.23, 9.24, 10.56], [-7.39, 11.08, 12.41], [-9.24, 9.24, 14.25], [-7.4, 11.08, 15.97], [-5.57, 12.91, 17.69], [-7.43, 11.03, 19.33], [-1.85, 5.53, 7.03], [-0.0, 7.38, 8.68], [-1.85, 5.55, 10.56], [-3.69, 3.69, 12.41], [-1.85, 5.54, 14.25], [-3.69, 3.7, 16.04], [-1.82, 5.56, 17.71], [-3.63, 3.75, 19.5], [-1.85, 9.23, 7.03], [-3.7, 7.38, 8.68], [-5.54, 5.55, 10.56], [-3.69, 7.39, 12.41], [-1.85, 9.24, 14.25], [-3.69, 7.41, 16.08], [-5.6, 5.67, 17.97], [-3.45, 7.22, 19.91], [-9.24, 12.92, 7.03], [-7.39, 14.77, 8.68], [1.85, 1.85, 10.56], [0.0, 0.0, 12.41], [-9.24, 12.93, 14.25], [0.0, 0.02, 16.14], [1.74, 1.98, 18.0], [-10.81, 10.93, 20.1], [1.85, 5.53, 7.03], [-0.0, 3.69, 8.68], [-1.85, 1.85, 10.56], [0.0, 3.69, 12.41], [1.85, 5.54, 14.25], [0.02, 3.69, 16.08], [1.98, 5.48, 17.98], [-0.17, 3.94, 19.91], [-7.71, 7.99, 37.78], [-5.97, 9.73, 37.65], [-5.99, 12.48, 36.85], [-7.69, 10.78, 36.35], [-7.17, 8.53, 35.5], [-5.32, 10.37, 35.08], [-5.83, 12.64, 34.38], [-7.84, 10.63, 33.84], [-7.77, 7.93, 32.88], [-5.88, 9.82, 32.8], [-8.57, 9.9, 31.61], [-6.62, 11.85, 31.51], [-6.53, 9.17, 30.53], [-4.59, 11.12, 30.43], [-7.28, 11.19, 29.24], [-9.08, 9.4, 29.16], [-5.31, 10.4, 28.2], [-7.3, 8.4, 27.7], [-7.84, 10.64, 26.93], [-5.99, 12.48, 26.46], [-5.47, 10.26, 25.67], [-7.14, 8.57, 25.2], [-7.23, 11.24, 24.21], [-9.1, 9.37, 24.18], [-6.44, 9.2, 22.84], [-4.65, 11.04, 22.96], [-8.45, 10.03, 21.82], [-6.64, 11.83, 21.92], [-10.48, 10.76, 37.78], [-8.74, 12.5, 37.65], [2.32, 4.17, 36.85], [0.62, 2.47, 36.35], [-9.94, 11.3, 35.5], [-8.1, 13.15, 35.08], [2.48, 4.32, 34.38], [0.47, 2.31, 33.84], [-10.54, 10.7, 32.88], [-8.65, 12.59, 32.8], [-0.26, 1.58, 31.61], [1.69, 3.54, 31.51], [-9.3, 11.94, 30.53], [-7.36, 13.89, 30.43], [1.03, 2.88, 29.24], [-0.76, 1.09, 29.16], [-8.08, 13.17, 28.2], [-10.08, 11.17, 27.7], [0.48, 2.32, 26.93], [2.32, 4.16, 26.48], [-8.21, 13.01, 25.66], [-9.91, 11.34, 25.2], [1.08, 2.91, 24.26], [-0.84, 1.02, 24.23], [-9.27, 12.03, 22.84], [-7.44, 13.82, 22.96], [-0.31, 1.78, 21.93], [1.64, 3.41, 21.92], [-2.17, 2.45, 37.78], [-0.43, 4.19, 37.65], [-0.45, 6.94, 36.85], [-2.15, 5.24, 36.35], [-1.63, 2.98, 35.5], [0.22, 4.83, 35.08], [-0.29, 7.1, 34.38], [-2.3, 5.09, 33.84], [-2.23, 2.39, 32.88], [-0.34, 4.28, 32.8], [-3.03, 4.36, 31.61], [-1.08, 6.31, 31.51], [-0.99, 3.63, 30.53], [0.95, 5.58, 30.43], [-1.74, 5.65, 29.24], [-3.54, 3.86, 29.16], [0.23, 4.86, 28.2], [-1.76, 2.86, 27.7], [-2.3, 5.1, 26.93], [-0.45, 6.94, 26.48], [0.1, 4.7, 25.68], [-1.61, 3.02, 25.2], [-1.69, 5.7, 24.3], [-3.61, 3.78, 24.21], [-0.91, 3.8, 22.98], [0.82, 5.46, 22.91], [-2.95, 4.46, 21.94], [-1.2, 6.2, 21.84], [-4.94, 5.22, 37.78], [-3.2, 6.96, 37.65], [-3.22, 9.71, 36.85], [-4.92, 8.01, 36.35], [-4.4, 5.76, 35.5], [-2.55, 7.6, 35.08], [-3.06, 9.87, 34.38], [-5.07, 7.86, 33.84], [-5.0, 5.16, 32.88], [-3.11, 7.05, 32.8], [-5.8, 7.13, 31.61], [-3.85, 9.08, 31.51], [-3.76, 6.4, 30.53], [-1.82, 8.35, 30.43], [-4.51, 8.42, 29.24], [-6.31, 6.63, 29.16], [-2.54, 7.63, 28.2], [-4.53, 5.63, 27.7], [-5.07, 7.87, 26.93], [-3.23, 9.71, 26.48], [-2.68, 7.5, 25.67], [-4.37, 5.79, 25.21], [-4.49, 8.47, 24.26], [-6.37, 6.56, 24.23], [-3.59, 6.49, 22.99], [-1.94, 8.21, 22.93], [-5.61, 7.07, 21.93], [-3.98, 9.03, 21.93]], "largest_force_eV_per_A": 0.047}, "run_times": ["structure search with the learned potential PET-MAD and D3 (160 atoms): 316 s on 16 vCPUs (AMD EPYC).", "r²SCAN+rVV10 relaxation of a slab in our DFT code, 6 runs (112 to 160 atoms): 216 to 931 s each on 16 vCPUs (AMD EPYC).", "r²SCAN+rVV10 single point of a slab in our DFT code, 6 runs (112 to 160 atoms): 100 to 466 s each on 16 vCPUs (AMD EPYC, Intel Xeon).", "r²SCAN+rVV10 relaxation of a slab in our DFT code (48 atoms): 506 s on 16 vCPUs (AMD EPYC).", "r²SCAN+rVV10 single point of a slab in our DFT code (48 atoms): 163 s on 16 vCPUs (AMD EPYC)."]}